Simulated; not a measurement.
{"formula": "LaNi12", "space_group": "I4/mmm", "property": "magnetocrystalline anisotropy and orbital moments", "method": {"name": "r²SCAN with spin–orbit coupling, in the projected form, by second variation, summed by tetrahedra, without the spins' canting", "program": "dft", "known_error": "On 20 ferromagnetic metals in our tests, given their measured structures and orders, it had the measured easy direction for 16 and the anisotropy constant within a factor of two for 10, but another order can reverse its sign. r²SCAN has no unique form for spins that can tilt. On 60 random magnets with small cells, in the DFT code but with smearing, older PAW data and coarser k-meshes, the spin–orbit part in its multicollinear form, which we trust less, differed from the projected form's by a median of 21%, and had the other sign for 6."}, "notes": ["The anisotropy field is 2K/M, the magnetic hardness is √(K/μ₀M²), and the bound on the energy product is for a coercivity as large as that field.", "The anisotropy is for 0 K, and includes the dipolar energy. We haven't tested the orbital moments against measurements.", "An element's sites are numbered as they come in the structure.", "The remaining notes are on the crystal's structure and ground state.", "r²SCAN can give a metal moments that are too large, or that the real one lacks, and can choose the wrong order."], "caution": "The crystal's structure or ground state is in some doubt; see the notes after the results.", "structure": {"cell": {"a": 8.26, "c": 4.665}, "sites": [["La", "2a", 0, 0, 0], ["Ni", "8f", 0.25, 0.25, 0.25], ["Ni", "8i", 0.3573, 0, 0], ["Ni", "8j", 0.2643, 0.5, 0]], "relaxed_in": "r²SCAN", "starting_structure": "a calculated one from the Alexandria database"}, "values": {"anisotropy_constant_MJ_per_m3": 0.44, "anisotropy_energy_meV_per_magnetic_atom": 0.036, "easy_axis": "c", "direction_is_clear_of_the_k_point_error": true, "anisotropy_field_T": 2.1, "magnetic_hardness_parameter": 1.4, "bound_on_the_energy_product_kJ_per_m3": 56, "spin_magnetisation_T": 0.53, "orbital_moments_μB": {"spins along c": {"La": -0.011, "Ni1": 0.042, "Ni2": 0.049, "Ni3": 0.048}, "spins along a": {"La": -0.01, "Ni1": 0.042, "Ni2": 0.057, "Ni3": 0.047}}}, "ground_state": {"method": "r²SCAN", "program": "dft", "energy_above_hull_meV_per_atom": 59, "magnetic_order": "ferromagnetic"}, "notes_on_the_results": {"notes": ["Spin–orbit coupling is added to the collinear state by second variation. In r²SCAN the spin moments within atomic spheres are La −0.12, Ni1 0.67, Ni2 0.77, Ni3 0.66 μB.", "The easy axis is c. Spins at right angles to it, along a, cost 0.0363 meV per magnetic atom more, so K = 0.44 MJ/m³, to within about 0.09 from the k-points and how they are summed.", "In meV per magnetic atom, the energy along a less that along c is made of +0.0213 from spin–orbit coupling in second variation with smearing, +0.0144 from removing the smearing and +0.0006 from the dipolar fields between the atoms (without a sample's shape). Half the change in each element's spin–orbit energy is La +0.0000, Ni +0.0226. That splits what two elements cause together equally between them, and would add up to the first part if second order were exact. The shares leave out what removing the smearing adds, so they are at best a rough guide to which element causes the anisotropy.", "Orbital moments are means over a site's atoms, projected on orthogonalised (Löwdin) atomic orbitals, in second variation, and positive where parallel to the atom's spin.", "The dipolar part is summed over the spin density of the run without spin–orbit coupling. It leaves out each atom's field on itself, taking an atom to be all the points that lie nearest to it.", "In its projected form, r²SCAN sees the spin density only along the direction that is being tested, so a tilt of the spins away from that direction has no exchange field. Symmetry lets the spins cant when they lie along some of these directions. The projected form leaves out the energy of that canting, which can exceed the whole anisotropy, and reverse its sign.", "The finest k-mesh has 10,125 points. The directions' energies are summed on it by tetrahedra, which have no smearing but converge more slowly with the k-mesh. The density, the spin and orbital moments and the elements' shares have a Gaussian smearing of 0.1 eV. The PAW data and the cutoff, of 528 eV, are the defaults of the DFT code.", "The remaining notes are on the crystal's structure and ground state.", "In its magnetic order, a distortion shifts atoms by up to 0.02 Å, which is averaged out in the structure that is given."]}, "run_times": {"this_property": ["r²SCAN single point (13 atoms, 375 k-points, spin-polarised): 25 s on 8 vCPUs (Intel Xeon).", "NumPy and SciPy, dipolar sum over the spin density: 4 s on 8 vCPUs (Intel Xeon).", "r²SCAN single point with force-theorem magnetic anisotropy, continued from the converged state, 2 runs (13 atoms, 375 k-points, spin-polarised): 5.5 min (3,000-point k-mesh for the non-self-consistent bands) and 17 min (10,125-point k-mesh for the non-self-consistent bands) on 8 vCPUs (Intel Xeon).", "Together these used 3.0 vCPU-hours."]}}